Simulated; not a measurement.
{"formula": "HgBeSe2", "space_group": "I-42d", "property": "surface energy and band edges", "of": {"face": "(1 0 2)", "termination": "Se, with Hg2Be2Se2 at 0.25 Å beneath it as cut"}, "method": {"name": "r²SCAN on a slab, with HSE06 for the band edges that are marked so", "program": "dft", "known_error": "In our tests on ten faces, ionisation energies were on average 0.4 eV off in HSE06 and 0.8 in r²SCAN, and up to 1.1 and 1.7 too low (MgO), and seven faces' affinities 0.3 and 0.4 eV off on average, and up to 0.9 and 1.2; the surface energy is untested."}, "notes": ["The cut breaks 4.4 Be–Se (2.25 Å) and 4.4 Hg–Se (2.67 Å) bonds per nm², for the two new faces together.", "The slab is bare and stoichiometric. A learned potential (PET-OMat) chose its cut and starting positions, from which r²SCAN relaxed it, with its middle held. A reconstruction may have been missed.", "The values leave out spin–orbit coupling.", "The remaining notes are on the crystal's structure and ground state.", "The gap in r²SCAN is typically 20 to 30% too narrow, by our tests."], "values": {"surface_energy_J_per_m2": 0.32, "ionisation_energy_eV": 5.86, "electron_affinity_eV": 4.49, "ionisation_energy_hse06_eV": 6.14, "electron_affinity_hse06_eV": 4.28, "gap_at_face_eV": 1.37, "tensile_surface_stress_averaged_over_directions_N_per_m": 0.2, "outer_atoms_move_out_from_slab_middle_A": {"Se": 0.14}}, "structure": {"cell": {"a": 5.743, "c": 10.849}, "sites": [["Hg", "4a", 0, 0, 0], ["Be", "4b", 0, 0, 0.5], ["Se", "8d", 0.3128, 0.25, 0.125]], "relaxed_in": "r²SCAN", "starting_structure": "a calculated one from the Alexandria database", "slab": {"atoms": 72, "thickness_A": 17.7, "surface_cell": {"a": 5.74, "b": 15.8, "gamma": 90.0}}}, "ground_state": {"method": "r²SCAN", "program": "dft", "energy_above_hull_meV_per_atom": 30, "magnetic_order": "none"}, "run_times": {"this_property": ["The learned potential PET-OMat, first guess at the structure, which DFT may not use (8 atoms): 8 s on 4 vCPUs (AMD EPYC).", "The learned potential PET-OMat, screening and relaxations of candidate slabs, 3 runs (at most 128 atoms): from 39 s (1 face) to 7.2 min (13 faces) on 16 vCPUs (AMD EPYC), summing to 9.3 min.", "r²SCAN relaxation in a fixed cell, 10 runs (cell with vacuum): from 18 s (24 atoms, 9 k-points, 4 steps) to 90 s (64 atoms, 6 k-points, 7 steps) on 16 vCPUs (AMD EPYC), summing to 8.9 min.", "r²SCAN single point, 16 runs: from 16 s (48 atoms, 4 k-points, cell with vacuum) to 3.5 min (64 atoms, 48 k-points, cell with vacuum) on 16 vCPUs (AMD EPYC), summing to 16 min.", "r²SCAN single point, 8 runs: from 8 s (8 atoms, 54 k-points) to 42 s (48 atoms, 3 k-points, cell with vacuum) on 4 vCPUs (AMD EPYC), summing to 3.5 min.", "r²SCAN single point with band energies, 5 runs (cell with vacuum): from 44 s (40 atoms, 9 k-points, bands at 20 k-points) to 2.9 min (72 atoms, 8 k-points, bands at 18 k-points) on 16 vCPUs (AMD EPYC), summing to 9.0 min.", "r²SCAN single point with band energies (8 atoms, 75 k-points, bands at 1 k-point): 8 s on 4 vCPUs (AMD EPYC).", "HSE06 single point with band energies (8 atoms, 75 k-points, bands at 1 k-point): 27 s on 16 vCPUs (AMD EPYC).", "HSE06 single point, 5 runs (cell with vacuum): from 26 s (24 atoms, 4 k-points) to 2.2 min (48 atoms, 4 k-points) on 16 vCPUs (AMD EPYC), summing to 8.0 min.", "Together these used 14 vCPU-hours.", "These runs were for 5 cuts of its faces together."]}}